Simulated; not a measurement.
{"formula": "RbHgV2Br8", "space_group": "C2/m", "property": "relaxed structure and formation energy", "method": {"name": "r²SCAN+U+rVV10 (U = 1 eV on V)", "program": "dft", "known_error": "On oxides and halides with a U in our tests, it missed measured formation enthalpies by 0.03 eV per atom and volumes by 2% on average. Its competing phases and elements may have used any of our builds. Put on one zero, their energies agreed within 0.13 meV per atom in nine of ten, but about one magnetic run in fifty ended in another state."}, "notes": ["A learned potential took the relaxation's first steps, and DFT finished it. No distortion of lower symmetry was looked for, except any that an order of spins or orbitals brings, so the crystal may be unstable against one.", "The values with spin–orbit coupling rest on a further run, with no atom moved and the spins started along c. All the others leave it out.", "The hull is built from a list of measured and predicted phases of these elements, in the same method. Most of those were relaxed by a learned potential and then loosely by DFT, which in a few left the potential's cell as it was.", "The energies of the metals with a U, and of O₂, F₂ and Cl₂, each have a shift that is fitted to measured formation enthalpies.", "A label such as Br1 counts that element's sites, in the structure's order.", "The formation energy is relative to bcc Rb, solid Hg, V's fitted energy and solid Br₂.", "Our list of phases has no other structure of this formula, so none was compared.", "Its gap is called direct or indirect in the zone of the magnetic cell, which is twice as large as the crystal's primitive cell and folds its bands.", "In our tests on five chlorides and bromides, the gap in r²SCAN with a U was up to 1.5 eV too narrow.", "r²SCAN+U+rVV10 can choose the wrong magnetic order, or give one to a crystal that really has none."], "caution": "Some of these results are doubtful; see the notes after them.", "structure": {"cell": {"a": 13.467, "b": 7.422, "c": 8.468, "beta": 107.8}, "sites": [["Rb", "2a", 0, 0, 0], ["Hg", "2d", 0, 0.5, 0.5], ["V", "4i", 0.2109, 0, 0.6921], ["Br", "4i", 0.1614, 0, 0.3995], ["Br", "4i", 0.3957, 0, 0.8013], ["Br", "8j", 0.138, 0.2548, 0.787]], "relaxed_in": "r²SCAN+U+rVV10 (U = 1 eV on V)", "before_relaxation": {"source": "a calculated one from the Alexandria database", "space_group": "R-3", "cell": {"a": 7.461, "c": 32.361}, "sites": [["Rb", "3a", 0, 0, 0], ["Hg", "3b", 0, 0, 0.5], ["V", "6c", 0, 0, 0.2467], ["Br", "6c", 0, 0, 0.1754], ["Br", "18f", 0.0118, 0.4048, 0.9382]]}}, "values": {"formation_energy_eV_per_atom": -0.963, "energy_above_hull_meV_per_atom": 174, "band_gap_eV": 0.07, "gap_is_direct": false, "least_direct_gap_eV": 0.43, "density_g_per_cm3": 4.23, "volume_Å3_per_atom": 33.58, "magnetic_order": "antiferromagnetic", "kind_of_order_is_decided_in_this_method": false, "net_moment_μB_per_formula_unit": 0.0, "formation_energy_with_spin_orbit_eV_per_atom": -0.954, "band_gap_with_spin_orbit_eV": 0.06, "dimensions_of_bonding": 3, "is_polar": false, "nearest_neighbours_Å": {"V–Br": 2.36, "Hg–Br": 3.15, "Rb–Br": 3.42}, "neighbours": {"Rb": "10 Br (2 at 3.42, 4 at 3.51 and 4 at 4.14 Å)", "Hg": "6 Br (4 at 3.15 and 2 at 3.27 Å)", "V": "4 Br (1 at 2.36, 1 at 2.37 and 2 at 2.38 Å) [VBr₄ tetrahedron]", "Br1": "1 V at 2.36 Å and 1 Rb at 3.42 Å", "Br2": "1 V at 2.37 Å, 1 Hg at 3.27 Å (V–Br–Hg 110°) and 2 Rb at 4.14 Å", "Br3": "1 V at 2.38 Å, 1 Hg at 3.15 Å and 1 Rb at 3.51 Å"}, "lowest_mixture_of_other_formulas": [{"formula": "Rb3V2Br9", "space_group": "P6_3/mmc", "share_of_atoms": 0.389, "formation_energy_eV_per_atom": -1.499, "structure_is_from": "the Materials Project"}, {"formula": "HgBr2", "space_group": "Cmc2_1", "share_of_atoms": 0.25, "formation_energy_eV_per_atom": -0.542, "structure_is_from": "the Materials Project"}, {"formula": "VBr2", "space_group": "P-3m1", "share_of_atoms": 0.25, "formation_energy_eV_per_atom": -1.209, "structure_is_from": "the Materials Project"}, {"formula": "VBr3", "space_group": "P-1", "share_of_atoms": 0.111, "formation_energy_eV_per_atom": -1.048, "structure_is_by_analogy": true}], "energy_above_that_mixture_meV_per_atom": 174}, "notes_on_the_results": {"notes": ["The crystal's relaxation began in space group R-3 with 12 atoms in the primitive cell, and didn't keep that symmetry.", "Through its 6 Br, Hg shares corners with 6 V. Through its 4 Br, V shares corners with 3 Hg. That count leaves out Rb.", "The magnetic order is undecided, since the lowest states are too close to rank with confidence.", "Occupations of the d shells' natural orbitals, out of 1 for each spin, with U = 1 eV on V: V, majority 0.98 × 2, 0.26 × 2, 0.25 and minority 0.19 × 2, 0.18, 0.09 × 2.", "The electrons with a U may settle in several states, and this is the lowest that a search found in this cell.", "Spin–orbit coupling changes the gap by at most a third, and on average narrows the direct gaps by under a third of the least one, so the bands are taken not to be inverted by it."]}, "run_times": {"relaxation_and_ground_state": ["The learned potential PET-OMat, first guess at the structure, which DFT may not use (12 atoms): 15 s on 4 vCPUs (AMD EPYC).", "r²SCAN+U+rVV10 single point (12 atoms, 25 k-points, spin-polarised): 2.2 min on 4 vCPUs (Intel Xeon).", "r²SCAN+U+rVV10 single point (12 atoms, 80 k-points, spin-polarised, light settings): 44 s on 16 vCPUs (Intel Xeon).", "r²SCAN+U+rVV10 search for the lowest filling of the orbitals, 3 runs (spin-polarised, light settings): from 83 s (24 atoms, 4 k-points) to 13 min (12 atoms, 2×2×2 k-mesh) on 4 vCPUs (Intel Xeon), summing to 16 min.", "r²SCAN+U+rVV10 single point, 3 runs (12 atoms, 25 k-points, spin-polarised): 44 s to 2.7 min each on 4 vCPUs (Intel Xeon), summing to 5.3 min.", "r²SCAN+U+rVV10 single point, 26 runs: from 7 s (12 atoms, 3×3×3 k-mesh, spin-polarised) to 66 s (48 atoms, 24 k-points, spin-polarised, light settings) on 16 vCPUs, summing to 12 min.", "r²SCAN+U+rVV10 relaxation, 7 runs (spin-polarised): from 40 s (12 atoms, 245 k-points, 2 steps) to 3.3 min (12 atoms, 100 k-points, 15 steps) on 16 vCPUs, summing to 14 min.", "r²SCAN+U+rVV10 single point with band energies, 4 runs (24 atoms, spin-polarised): from 50 s (40 k-points, bands at 15 k-points) to 3.9 min (140 k-points, bands at 171 k-points) on 16 vCPUs (Intel Xeon), summing to 8.5 min.", "r²SCAN+U+rVV10+SOC single point with band energies, 2 runs (24 atoms, 40 k-points): 2.0 min (with a search for the band edges over many further k-points) and 2.8 min (bands at 15 k-points) on 16 vCPUs (Intel Xeon).", "Together these used 12 vCPU-hours."]}}